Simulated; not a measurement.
{"formula": "C16H17ClO2Sn", "space_group": "Cc", "property": "refractive index and optical absorption", "method": {"name": "r²SCAN+rVV10 by independent particles, moved to HSE06's gap, without excitons, local fields, phonons or spin–orbit coupling", "program": "dft", "known_error": "In our tests on 54 crystals with direct gaps over 1.2 eV, it missed the refractive index measured below the gap by 3% on average, while Abbe numbers were about a quarter too high, and absorption near the edge was often only half the measured."}, "notes": ["Local fields would lower the index and the absorption most for light polarised perpendicular to its chains.", "Coordinates of k are in the reciprocal axes of the conventional cell.", "The remaining notes are on the crystal's structure and ground state.", "The gap in r²SCAN+rVV10 is typically 20 to 30% too narrow, by our tests."], "values": {"refractive_index_at_long_wavelengths": 1.72, "electronic_permittivity": 2.98, "refractive_index_at_589_nm": 1.76, "refractive_index_at_589_nm_by_polarisation": {"at 18° from c": 1.73, "along b": 1.76, "at 23° from a": 1.79}, "birefringence_at_long_wavelengths": 0.047, "birefringence_at_589_nm": 0.053, "abbe_number": 29, "onset_of_direct_absorption_at_1_per_μm_eV": 5.45, "onset_above_band_gap_eV": 0.03, "onset_of_direct_absorption_at_10_per_μm_eV": 5.53, "direct_absorption_at_589_nm_per_μm": 0, "efficiency_of_an_ideal_solar_cell_0.5_μm_thick_by_direct_absorption_percent": 0.0}, "structure": {"cell": {"a": 11.899, "b": 12.24, "c": 10.725, "beta": 94.64}, "sites": [["Sn", "4a", 0.0041, 0.0581, -0.0009], ["H", "4a", -0.0244, 0.2138, 0.5441], ["H", "4a", 0.0021, 0.4353, 0.3574], ["H", "4a", 0.0522, 0.3429, 0.9168], ["H", "4a", 0.0894, 0.4825, 0.0835], ["H", "4a", 0.1446, 0.1052, 0.4553], ["H", "4a", 0.1617, 0.1489, 0.2262], ["H", "4a", 0.1602, 0.3043, 0.3731], ["H", "4a", 0.2012, 0.0213, 0.5781], ["H", "4a", 0.1988, 0.0375, 0.7989], ["H", "4a", 0.1992, 0.2973, 0.7762], ["H", "4a", 0.2601, 0.118, 0.9226], ["H", "4a", 0.2735, 0.4259, 0.6088], ["H", "4a", 0.3184, 0.0106, 0.3916], ["H", "4a", 0.3494, 0.0835, 0.6874], ["H", "4a", 0.3526, 0.2342, 0.536], ["H", "4a", 0.3419, 0.3109, 0.0988], ["H", "4a", 0.3849, 0.3884, 0.8012], ["C", "4a", 0.0062, 0.1948, 0.1218], ["C", "4a", 0.0031, 0.3683, 0.2915], ["C", "4a", 0.0926, 0.2071, 0.2169], ["C", "4a", 0.0916, 0.2938, 0.3009], ["C", "4a", 0.1326, 0.3843, 0.9279], ["C", "4a", 0.1628, 0.0205, 0.482], ["C", "4a", 0.1536, 0.4626, 0.0209], ["C", "4a", 0.2156, 0.3589, 0.8484], ["C", "4a", 0.239, 0.0343, 0.8939], ["C", "4a", 0.2576, 0.4851, 0.5342], ["C", "4a", 0.32, 0.4108, 0.862], ["C", "4a", 0.3418, 0.4893, 0.9553], ["C", "4a", 0.4175, 0.1424, 0.696], ["C", "4a", 0.4194, 0.228, 0.6111], ["C", "4a", 0.4277, 0.2839, 0.1264], ["C", "4a", 0.478, 0.3618, 0.2261], ["O", "4a", 0.0042, 0.0446, 0.6919], ["O", "4a", 0.4876, 0.3294, 0.3385], ["Cl", "4a", 0.42, 0.1447, 0.1745]], "relaxed_in": "r²SCAN+rVV10", "starting_structure": "a measured one from the Crystallography Open Database"}, "ground_state": {"method": "r²SCAN+rVV10", "program": "dft", "energy_above_hull_meV_per_atom": 209, "magnetic_order": "none"}, "notes_on_the_results": {"notes": ["Every transition is moved up by 0.78 eV, which makes the least direct gap 5.45 eV, as in HSE06. The band gap in HSE06 is 5.42 eV, and without phonons nothing is absorbed between the two.", "The transition across r²SCAN+rVV10's least direct gap, at a point near k = (0, 0.66, 0), is weak: its Kane energy 2|p|²/m is 0.39 eV, as a mean over polarisations. The first transition at that point whose mean Kane energy is 1 eV or more lies 0.16 eV higher. But absorption is strong just above that gap, so the transition across the least direct gap doesn't describe the edge.", "The polarisations' onsets lie close together: their spread, from where one reaches 1 per μm to where all do, is 0.06 eV.", "Up to 12 eV, the mean ε₂, smoothed, has peaks of 7.0 at 6.0 eV and 1.7 at 7.9 eV.", "The onsets share the error of HSE06's gap. In our tests on crystals other than halides to which it gave 4 to 6 eV, HSE06 missed 14 measured band gaps by 0.4 eV on average, nearly always too narrow, and 28 edges of absorption by as much, either way.", "The remaining notes are on the crystal's structure and ground state.", "Its volume ends 8% smaller than in the measured structure from which it began. The calculation leaves out thermal and zero-point expansion."]}, "run_times": {"this_property": ["HSE06 single point with band energies (74 atoms, 8 k-points, bands at 5 k-points): 67 s on 32 vCPUs (AMD EPYC).", "r²SCAN+rVV10 single point with independent-particle optics, 2 runs (74 atoms, 30 k-points): 61 s (1 k-point for the optics, 123 empty bands) and 15 min (184 empty bands) on 16 vCPUs (AMD EPYC).", "Together these used 4.8 vCPU-hours."]}}